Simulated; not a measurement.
{"formula": "YMnGe", "space_group": "P4/nmm", "property": "altermagnetism and spin splitting", "method": {"name": "r²SCAN", "program": "dft", "known_error": "Its classing of a given order agreed with a second analysis for all 137 antiferromagnets in our tests, so it is as sure as the calculated order and structure."}, "notes": ["These values belong to the calculated collinear order, which may well not be the real one, and another order would have others.", "In the calculated order, spins are opposed in all of the Mn–Mn pairs at 2.88 Å and in none at 4.07 Å. The real crystal's pattern can be another.", "The remaining notes are on the crystal's structure and ground state.", "r²SCAN can give a metal moments that are too large, or that the real one lacks, and can choose the wrong order.", "r²SCAN's large moments on Mn made several metals' volumes over 5% too large in our tests."], "values": {"is_altermagnet": false, "largest_spin_moment_within_a_sphere_μB": 3.78}, "structure": {"origin_choice": 2, "cell": {"a": 4.075, "c": 7.236}, "sites": [["Y", "2c", 0.25, 0.25, 0.3481], ["Mn", "2a", 0.75, 0.25, 0], ["Ge", "2c", 0.25, 0.25, 0.7725]], "relaxed_in": "r²SCAN", "starting_structure": "a calculated one from the Alexandria database"}, "ground_state": {"method": "r²SCAN", "program": "dft", "energy_above_hull_meV_per_atom": 0, "magnetic_order": "antiferromagnetic"}, "notes_on_the_results": {"notes": ["It isn't an altermagnet, since an inversion takes one spin's atoms to the other's, which makes the two spins' bands the same at every k-point. None of the orders that were searched is one."]}}